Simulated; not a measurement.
{"material": "A free film of α (corundum, R-3c) Al2O3 with (11-20) faces, 6 layers of cations thick, at +2% biaxial strain, bare", "series": ["A free film of α (corundum, R-3c) Al2O3 with (11-20) faces, 6 layers of cations thick, bare. What changes is the strain."], "method": "Plane-wave PAW DFT in VASP 6.6.1, with static nuclei and a 600 eV cutoff, on a neutral periodic film of Al24O36 with 14 Å of vacuum and a dipole correction. It was cut from the crystal's r²SCAN+rVV10 structure (indexed on a cell of 4.750, 4.750 and 12.963 Å at 90.0°, 90.0° and 120.0°), with a face of 5.220 × 7.122 Å at 84.2°. Energies are on a 2×2 k-mesh that is shifted off Γ. Levels are on a 4×2 one with Γ, which can miss a band's edge, and so are HSE06's energies, as differences from r²SCAN+rVV10's. One-shot HSE06 is HSE06's energy and levels on r²SCAN+rVV10's orbitals, without self-consistency. There is no vibrational energy, substrate or electrode. The learned potential PET-MAD, with an electrostatic term of ours, relaxed 224 arrangements of a face on 1 cut between the layers of cations, with the inside held, and then 34 whole films. It also relaxed 6 starts made from the forms that like films take at another thickness or strain, in a smaller cell or in a like compound. With steps from PET-MAD, r²SCAN+rVV10 relaxed 5 structures, and this is the lowest that keeps the phase. The others ended +0.00, +0.08, +0.16 and +0.23 eV from it. No larger cell was searched, and no other phase unless this film or a like one fell into it. Every atom was free, with no symmetry. The other functionals' values are single points on that structure and on its crystal's. By our own marks, a film keeps its phase if at most a twentieth of its middle layers' bonds break, as few are new, and as vectors they lie within 0.35 Å of the crystal's on average. A bond that moves by over 1.2 Å counts as broken.", "known_errors": ["r²SCAN+rVV10's bare surface energies, as means over Wulff shapes, against 17 measured on oxides, nearly all by calorimetry on powders: 28% off on average (our mark is 25%), and 7 are too large in size; the changes between them are 79% off (mark 50%), and 37 of 49 go the right way. This missed our marks. The measurements disagree too: monoclinic ZrO2 has 3.45 J/m² by its heat of solution (Radha et al., 2009), and 1.93 by that of adsorbing water (Drazin and Castro, 2015).", "r²SCAN+rVV10's shifts of the outer atoms, against 18 from diffraction on TiO2, Al2O3, MgO and ZnO: 64% off on average (our mark is 40%), and 12 are too large in size; 16 of 18 have the right sign. This missed our marks.", "The crystals' ionisation energies in HSE06, one-shot or self-consistent, against 9 from photoemission on oxides and GaN: 7% off on average (our mark is 10%), and 3 are too large in size; the changes between them are 71% off (mark 50%), and 24 of 27 go the right way. This missed our marks.", "A search with twice the effort, from another seed, found a lower form, by over 0.02 J/m², in 0 of 40 bare films that keep their phase. The largest gain was 0.00 J/m², or 0% of their mean surface energy.", "The records give the forms so found, but a film with no such start may have missed as much.", "In PBEsol, Quantum ESPRESSO's energies for each area differ from VASP's by 1.1% on average, in 82 of our bare films.", "On average over the 27 of our bare Al2O3 films that had both, one-shot HSE06 differs from self-consistent HSE06 by 0.2% in the energy for each area, +0.06 eV (+0.8%) in the ionisation energy and -0.01 eV (-0.2%) in the gap."], "thickness_at_the_crystal's_density_nm": 1.41, "r²SCAN+rVV10_phase": "Of the 72 bonds that its middle has as cut, it has broken 0, and it has made 0 new. As vectors they lie 0.03 Å from the crystal's. The coordination there is 5.8. So it keeps its phase.", "energies": {"about": "The film's energy over that of its crystal under the same strain, for the area of its two faces, so it's their mean.", "surface_energy_J_per_m2": {"r²SCAN+rVV10": 2.5, "r²SCAN": 2.267, "PBEsol": 2.136, "LDA": 2.37, "one-shot HSE06": 2.106, "spread_as_percent_of_the_main_value": 16}, "the_compound's_usual_phase": "α (corundum, R-3c)", "the_film's_energy_over_that_phase's_crystal_meV_per_cation": {"r²SCAN+rVV10": 508.9, "r²SCAN": 459.6, "PBEsol": 424.1, "LDA": 490.5, "one-shot HSE06": 429.5}, "its_own_crystal's_part_of_that_meV_per_cation": {"r²SCAN+rVV10": 28.0, "r²SCAN": 23.6, "PBEsol": 13.2, "LDA": 34.6, "one-shot HSE06": 24.3}}, "r²SCAN+rVV10_stress": {"about": "The film's stress beyond its crystal's, as the mean of its two faces. It's positive where a face would shrink, and x is along the cell's first axis.", "surface_stress_N_per_m": {"xx": -0.25, "yy": 3.27, "xy": -1.88}, "the_crystal's_own_GPa": {"xx": 11.04, "yy": 9.28, "xy": 0.08}}, "levels_eV": {"the_top's_vacuum_over_the_bottom's": {"r²SCAN+rVV10": 0.0, "r²SCAN": 0.0, "PBEsol": 0.0, "LDA": 0.0}, "about_the_edges": "Against the vacuum beside each face. The film's own edges are its last filled and first empty levels, wherever in the film they lie. The crystal's edges are those of the bulk, placed by the mean potential at the middle layers' cations, so they leave out surface states and confinement.", "the_film's_own_edges": {"r²SCAN+rVV10": {"top": {"ionisation_energy": 7.17, "electron_affinity": 3.23}, "bottom": {"ionisation_energy": 7.17, "electron_affinity": 3.23}, "gap": 3.94}, "one-shot HSE06": {"top": {"ionisation_energy": 8.01, "electron_affinity": 3.06}, "bottom": {"ionisation_energy": 8.01, "electron_affinity": 3.06}, "gap": 4.95}}, "the_crystal's_edges": {"r²SCAN+rVV10": {"top": {"ionisation_energy": 8.6, "electron_affinity": 1.86}, "bottom": {"ionisation_energy": 8.6, "electron_affinity": 1.86}, "gap": 6.74}, "one-shot HSE06": {"top": {"ionisation_energy": 9.4, "electron_affinity": 1.73}, "bottom": {"ionisation_energy": 9.4, "electron_affinity": 1.73}, "gap": 7.67}}}, "r²SCAN+rVV10_structure": {"about": "Coordinations are Hoppe's effective ones, with their weighted bond lengths. An anion's charge is Bader's, with its hydrogens'. A face's anions are those down to 1.2 Å under its outer layer of cations.", "space_group_within_0.05_A": "P2/c", "its_cut_leaves_two_like_faces": true, "the_crystal": {"coordination": 5.8, "bond_A": 1.915, "bader_charge_e": 2.52, "anions": ["6 O on 4 cations at 1.93 Å, -1.68 e"]}, "layers_of_cations_from_the_top": {"coordination": [4.4, 5.8, 5.8, 5.8, 5.8, 4.4], "bond_A": [1.862, 1.918, 1.916, 1.916, 1.918, 1.862], "bader_charge_e": [2.5, 2.52, 2.52, 2.52, 2.52, 2.5]}, "spacings_between_them_A": [2.328, 2.356, 2.348, 2.356, 2.328], "their_changes_from_the_crystal's_percent": [-0.8, 0.3, 0.0, 0.3, -0.8], "each_face's_anions_and_any_foreign_ones_inside": {"top": ["1 O on 2 cations at 1.73 Å, -1.62 e", "2 O on 3 cations at 1.86 Å, -1.65 e", "3 O on 4 cations at 1.99 Å, -1.68 e"], "bottom": ["1 O on 2 cations at 1.73 Å, -1.62 e", "2 O on 3 cations at 1.86 Å, -1.65 e", "3 O on 4 cations at 1.99 Å, -1.68 e"]}, "cell_A": [[5.22, 0.0, 0.0], [0.724, 7.085, 0.0], [0.0, 0.0, 27.5]], "fractional_positions": {"O": "0.0006 0.7514 0.7460; 0.3589 0.4017 0.7372; 0.6424 0.1011 0.7372; 0.3502 0.9019 0.6912; 0.6511 0.6009 0.6911; 0.0007 0.2514 0.6834; 0.5007 0.2514 0.6571; 0.8527 0.9057 0.6532; 0.1486 0.5971 0.6532; 0.8480 0.4039 0.6024; 0.1533 0.0989 0.6024; 0.5007 0.7514 0.5962; 0.0007 0.7514 0.5756; 0.3482 0.4053 0.5682; 0.6531 0.0975 0.5682; 0.6524 0.5991 0.5167; 0.3490 0.9037 0.5167; 0.0007 0.2514 0.5101; 0.5007 0.2514 0.4898; 0.8490 0.9037 0.4833; 0.1524 0.5991 0.4833; 0.8483 0.4053 0.4318; 0.1532 0.0975 0.4318; 0.5007 0.7514 0.4244; 0.0007 0.7514 0.4038; 0.6534 0.0988 0.3975; 0.3481 0.4039 0.3975; 0.6486 0.5970 0.3468; 0.3528 0.9057 0.3468; 0.0007 0.2514 0.3429; 0.5008 0.2514 0.3165; 0.1511 0.6009 0.3089; 0.8503 0.9018 0.3088; 0.1425 0.1010 0.2628; 0.8590 0.4017 0.2628; 0.5007 0.7513 0.2540", "Al": "0.7406 0.8655 0.7151; 0.2607 0.6373 0.7151; 0.3193 0.1557 0.7109; 0.6820 0.3471 0.7109; 0.2061 0.8530 0.6298; 0.7953 0.6498 0.6298; 0.8016 0.1464 0.6269; 0.1997 0.3564 0.6269; 0.2968 0.6505 0.5430; 0.7045 0.8523 0.5430; 0.3002 0.1472 0.5423; 0.7012 0.3556 0.5423; 0.8002 0.1472 0.4577; 0.2012 0.3556 0.4577; 0.7969 0.6505 0.4570; 0.2046 0.8523 0.4570; 0.6998 0.3564 0.3731; 0.3017 0.1464 0.3731; 0.2953 0.6498 0.3702; 0.7061 0.8530 0.3702; 0.1821 0.3471 0.2891; 0.8194 0.1557 0.2891; 0.2406 0.8655 0.2849; 0.7608 0.6373 0.2849"}}, "run_times": ["a crystal's r²SCAN+rVV10 relaxation in VASP, with steps from PET-MAD, 2 runs (10 atoms): 409 to 558 s each on 8 vCPUs (AMD EPYC).", "a search of the faces with the learned potential PET-MAD, 2 runs (60 atoms): 119 to 262 s each on 16 vCPUs (Intel Xeon).", "a film's r²SCAN+rVV10 relaxation in VASP, with steps from PET-MAD, 5 runs (60 atoms): 522 to 866 s each on 16 vCPUs (AMD EPYC, Intel Xeon).", "relaxations with the learned potential PET-MAD (60 atoms): 38 s on 8 vCPUs (Intel Xeon).", "a film's single points in VASP, in r²SCAN+rVV10, r²SCAN, PBEsol and the LDA, with Bader's charges by critic2 (60 atoms): 595 s on 16 vCPUs (AMD EPYC).", "a film's one-shot HSE06 single point in VASP, after one in r²SCAN+rVV10 (60 atoms): 724 s on 16 vCPUs (Intel Xeon).", "a crystal's single points in VASP, in r²SCAN+rVV10, r²SCAN, PBEsol and the LDA, with Bader's charges by critic2, 3 runs (10 atoms): 185 to 260 s each on 8 vCPUs (AMD EPYC).", "a crystal's one-shot HSE06 single point in VASP, after one in r²SCAN+rVV10, 3 runs (10 atoms): 212 to 251 s each on 8 vCPUs (AMD EPYC)."]}